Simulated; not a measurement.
{"formula": "Na2CuP2O7", "space_group": "C2/c", "property": "magnetic ground state among collinear orders", "method": {"name": "r²SCAN", "program": "dft", "known_error": "On insulators without a U in our tests, it told rightly whether a magnet has a net moment or is an antiferromagnet in 124 of 135, missed measured ordered moments by 0.4 μB on average, and gave an order to 9 of 22 that really have none. Its competing phases and elements may have used one too. Put on one zero, their energies agreed within 0.13 meV per atom in nine of ten, but about one magnetic run in fifty ended in another state."}, "notes": ["The moments are spins alone, and a site's is that within a sphere whose radius is about 0.4 of its atom's shortest bond.", "A label such as O2 counts that element's sites, in the structure's order."], "caution": "Some of these results are doubtful; see the notes after them.", "structure": {"cell": {"a": 14.594, "b": 5.749, "c": 7.984, "beta": 114.61}, "sites": [["Na", "8f", 0.2289, 0.1397, 0.2984], ["Cu", "4a", 0, 0, 0], ["P", "8f", 0.1052, 0.342, 0.8443], ["O", "4e", 0, 0.5179, 0.25], ["O", "8f", 0.1015, 0.2159, 0.0101], ["O", "8f", 0.1086, 0.1687, 0.6996], ["O", "8f", 0.1892, 0.4848, 0.3985]], "relaxed_in": "r²SCAN", "starting_structure": "a measured one from the Crystallography Open Database"}, "values": {"magnetic_order": "antiferromagnetic", "kind_of_order_is_decided_in_this_method": true, "net_moment_μB_per_formula_unit": 0.0, "site_moments_μB": {"Cu": [0.7, -0.7], "O2": [0.05, -0.05], "O3": [0.06, -0.06]}, "list_of_orders": [{"order": "spins opposed in all of the Cu–Cu pairs at 3.99 Å, none at 5.75 Å and none at 7.29 Å", "energy_meV_per_magnetic_atom": -3.5}, {"order": "the ground state's order (spins opposed in all of the Cu–Cu pairs at 3.99 Å, none at 5.75 Å and all at 7.29 Å)", "energy_meV_per_magnetic_atom": -3.5}, {"order": "spins opposed in all of the Cu–Cu pairs at 3.99 Å, all at 5.75 Å and half at 7.29 Å", "energy_meV_per_magnetic_atom": -3.5}, {"order": "spins opposed in half of the Cu–Cu pairs at 3.99 Å, none at 5.75 Å and half at 7.29 Å", "energy_meV_per_magnetic_atom": -1.8}, {"order": "parallel spins", "energy_meV_per_magnetic_atom": 0}]}, "ground_state": {"method": "r²SCAN", "program": "dft", "energy_above_hull_meV_per_atom": 0}, "notes_on_the_results": {"notes": ["By their coarse meshes of k-points, the list's energies can be several meV off.", "Spins are opposed in all of the Cu–Cu pairs at 3.99 Å and in none at 5.75 Å. The spins form alternating (001) layers, 3.6 Å apart.", "This is the lowest state found from nine collinear starts. The list's distances and energies, per Cu, are from rougher runs with fewer k-points, on the structure relaxed from parallel spins. With the full k-points, and relaxed only where that promised a gain, this state lies 3.5 meV per Cu below parallel spins. Relaxing this order promised next to no gain, so its structure is the one to which the parallel start relaxed. The list leaves out further states, from −1.8 up.", "Without a U, the gap in r²SCAN of a compound with moments on an open d shell can be several times too narrow."]}}